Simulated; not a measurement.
{"formula": "Ba2Zn2As2O", "space_group": "P6_3/mmc", "property": "effective masses", "method": {"name": "r²SCAN without spin–orbit coupling or phonons, as the bare bands' conductivity masses, averaged over each edge's carriers at 300 K", "program": "The DFT code and BoltzTraP2 26.3.1", "known_error": "In our tests against HSE06 with spin–orbit coupling, r²SCAN's mean masses were 8% off for the electrons of 12 semiconductors and 13% off for the holes of nine, which were mostly too light."}, "notes": ["A carrier's mass is the harmonic mean over directions.", "The distance to the next band is the least at one k-point, among the states within 0.1 eV of the edge.", "The remaining notes are on the crystal's structure and ground state.", "The gap of an oxide of Zn, Cd, In or tetravalent Sn in r²SCAN is often half the real one."], "structure": {"cell": {"a": 4.395, "c": 19.473}, "sites": [["Ba", "2a", 0, 0, 0], ["Ba", "2b", 0, 0, 0.25], ["Zn", "4f", "1/3", "2/3", 0.1437], ["As", "4f", "1/3", "2/3", 0.6113], ["O", "2c", "1/3", "2/3", 0.25]], "relaxed_in": "r²SCAN", "starting_structure": "a calculated one from the Open Quantum Materials Database"}, "values": {"electron_mass_mₑ": 0.086, "electron_masses_by_direction_mₑ": {"in the ab plane": 0.063, "along c": 0.32}, "electron_density_of_states_mass_mₑ": 0.099, "effective_density_of_conduction_states_at_300_K_per_cm3": 7.8e+17, "conduction_bottom_at": "Γ", "distance_to_the_next_conduction_band_eV": 0.21, "hole_mass_mₑ": 0.47, "hole_masses_by_direction_mₑ": {"in the ab plane": 0.37, "along c": 1.1}, "hole_density_of_states_mass_mₑ": 0.78, "effective_density_of_valence_states_at_300_K_per_cm3": 1.7e+19, "valence_top_at": "Γ", "distance_to_the_next_valence_band_eV": 0.0}, "ground_state": {"method": "r²SCAN", "program": "dft", "energy_above_hull_meV_per_atom": 0, "magnetic_order": "none"}, "notes_on_the_results": {"notes": ["Two bands meet at the valence top, to within 5 meV."]}, "run_times": {"this_property": ["r²SCAN single point with band energies, 2 runs (14 atoms, 98 k-points): 14 s (bands at 28 k-points) and 19 s (bands at 39 k-points) on 4 vCPUs (AMD EPYC).", "r²SCAN single point with band energies, 4 runs (14 atoms, 98 k-points): from 12 s (bands at 44 k-points) to 21 s (bands at 320 k-points) on 16 vCPUs (AMD EPYC), summing to 63 s.", "BoltzTraP2, band interpolation and Boltzmann transport (14 atoms, 9 bands, 155 irreducible k-points): 35 s on 4 vCPUs (AMD EPYC).", "Together these used 21 vCPU-minutes."]}}